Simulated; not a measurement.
{"material": "Pm-3m VRh₃(111) on Fd-3m Pd₁₃Te₃(111)", "family": "joints between two conductors", "design": {"substrate": "Pd13Te3", "film": "VRh3", "fit": 1}, "method": "One abrupt interface between two stoichiometric slabs in vacuum, at 0 K, with the film strained to the substrate. Indices are on the axes of each space group's standard setting. Each crystal was relaxed beforehand in r²SCAN+rVV10 in VASP. The learned potential PET-MAD ranked its faces and endings, and with D3 chose the arrangement, and but for magnetic metals and some other magnets set the film's thinning and inner displacements and each slab's far face, which DFT holds as they are. r²SCAN+rVV10 in our DFT code (PAW, 480 eV, dipole correction) relaxed up to 6 Å on each side of the interface, and the same atoms of each slab alone, for up to three pairs of endings. The values are those of the pair with the highest work of separation less the cost of its two cuts, which is the potential's less what the bare slabs gain in DFT.", "check_against_measurements": {"summary": "The works were compared with published values for 30 pairs. The 6 pairs of solid elements, whose values rest on estimated surface energies, were 0.27 J/m² off (root mean square), but the 24 of a metal on a carbide, nitride or boride, mostly measured as liquid drops and then raised by 28% (the median by which the solid metals' calculated surface energies exceed their liquids' measured surface tensions), were 1.3 J/m² too high on average, and their differences hardly beat predicting none (1.15 against 1.26 J/m²). The work functions of 41 faces, nearly all of elements, were 0.31 eV off, and 0.11 eV too low on average. Works between other compounds, and the distance, are unchecked. About a fifth of the library was added after this comparison: most of its magnets, ordered alloys and semimetals, every crystal of over 24 atoms, and those with Pr, Nd or a noble gas.", "properties": {"work of separation": {"bar": "missed, with an error in a change of 1.18 J/m², against a bar of 0.45 and 1.44 for predicting no change", "least_change_taken_as_resolved": "1.45 J/m²"}, "contact potential": {"bar": "missed, with an error in a change of 0.41 eV, against a bar of 0.30 and 0.82 for predicting no change", "least_change_taken_as_resolved": "0.45 eV"}}}, "warnings": ["Only those faces of Pd₁₃Te₃ that have small cells were tried, so it may have one of lower energy.", "Nothing tests how far the two crystals would react in time, or whether this interface could be grown. Other faces, endings or oxygen contents can give very different values."], "substrate": {"formula": "Pd13Te3", "space_group": "Fd-3m", "lattice_lengths_A": [12.745, 12.745, 12.745], "face": "(111)", "cells_in_the_ending": 1, "outer_planes_before_relaxing": "Pd, Pd₄ at 1.0 Å, Pd₃Te at 1.8 Å, Pd₃Te at 2.8 Å (the cut goes through a plane of Pd₄, and leaves it partly filled, with Pd)", "on_the_relaxed_bare_face": "each element's outermost atom lies at a depth of 0.0 Å for Pd and 1.3 Å for Te", "bare_work_function_eV": 4.69}, "film": {"formula": "VRh3", "space_group": "Pm-3m", "lattice_lengths_A": [3.769, 3.769, 3.769], "face": "(111)", "cells_in_the_ending": 1, "outer_planes_before_relaxing": "VRh₃, VRh₃ at 2.2 Å", "on_the_relaxed_bare_face": "each element's outermost atom lies at a depth of 0.0 Å for Rh and 0.2 Å for V", "note": "The lattice lengths are the unstrained crystal's, and the bare levels the strained film's.", "bare_work_function_eV": 5.3}, "fit": "3 cells of VRh₃(111) on 1 of Pd₁₃Te₃(111), with [11-2] along [10-1], in 70.3 Å² and 136 atoms; the film is strained by −2.4% and −2.4% in the plane and +1.4% along its normal", "values": {"work_of_separation_J_per_m2": 3.34, "shortest_distance_across_A": 2.56, "contact_potential_eV": 0.61}, "standard_errors": {"work_of_separation_J_per_m2": 0.03, "contact_potential_eV": 0.01, "shortest_distance_across_A": 0.01}, "definitions": {"work_of_separation_J_per_m2": "The energy to part the interface into two relaxed slabs, with the film still strained.", "shortest_distance_across_A": "The shortest distance between an atom of the substrate and one of the film.", "contact_potential_eV": "The film's work function less the substrate's, on the bare faces that join.", "standard_errors": "Rough allowances for tied endings, a field in a slab, charge in r²SCAN's bands or a semimetal's gap on the k-mesh. They aren't statistical, and leave out the method's own error."}, "search": ["the learned potential PET-MAD, with D3's dispersion, relaxed 30 placings of 3 pairs of endings, and has a work of separation of 3.57 J/m² for this one", "Pd₁₃Te₃ ends, before relaxing and in one cell of its face, in Pd, Pd₄ at 1.0 Å, Pd₃Te at 1.8 Å, Pd₃Te at 2.8 Å (the cut goes through a plane of Pd₄, and leaves it partly filled, with Pd)", "VRh₃ ends, before relaxing and in one cell of its face, in VRh₃, VRh₃ at 2.2 Å"], "other_endings": ["in the same DFT with Pd₁₃Te₃ ending in Pd₄, Pd₃Te at 0.8 Å, Pd₃Te at 1.8 Å, Pd₃Te at 2.8 Å, which ranks 0.02 J/m² behind: contact potential +0.63 eV and work of separation 3.28 J/m², with a bare work function of 4.66 eV for Pd₁₃Te₃ and V–Pd nearest across (its joined cell's furthest atom, of Pd, moved 0.27 Å)", "in the same DFT with Pd₁₃Te₃ ending in Pd₄, PdTe₃ at 0.9 Å, Pd₄ at 1.8 Å, Pd₄ at 2.9 Å, which ranks 0.34 J/m² behind: contact potential +0.70 eV and work of separation 2.97 J/m², with a bare work function of 4.60 eV for Pd₁₃Te₃ and V–Pd nearest across (its joined cell's furthest atom, of Pd, moved 0.55 Å)", "another pair of endings ties with the first, in this ranking or in the potential's alone, so its values could have come first"], "bonding": "shortest distance across 2.56 Å (Rh–Pd, the film's atom first); contacts within 1.17 times their covalent radii and 0.7 Å of both atoms' shortest: Rh–Pd 25.6 per nm² at 2.56–3.12 Å, V–Pd 8.5 per nm² at 2.56–2.86 Å, Rh–Te 2.8 per nm² at 2.99–3.01 Å, V–Te 1.4 per nm² at 3.13 Å", "structure": {"cell_A": [[9.012, 0.0, 0.0], [-4.506, 7.804, 0.0], [0.0, 0.0, 40.32]], "symbols": "Pd Pd Pd Pd Te Te Te Pd Pd Pd Pd Pd Pd Pd Pd Pd Pd Pd Te Pd Pd Pd Te Te Pd Pd Pd Pd Pd Pd Pd Pd Pd Pd Pd Pd Te Te Te Pd Pd Pd Pd Pd Pd Pd Pd Pd Pd Pd Te Pd Pd Pd Te Te Pd Pd Pd Pd Pd Pd Pd Pd V Rh Rh Rh V Rh Rh Rh V Rh Rh Rh V Rh Rh Rh V Rh Rh Rh V Rh Rh Rh V Rh Rh Rh V Rh Rh Rh V Rh Rh Rh V Rh Rh Rh V Rh Rh Rh V Rh Rh Rh V Rh Rh Rh V Rh Rh Rh V Rh Rh Rh V Rh Rh Rh V Rh Rh Rh V Rh Rh Rh", "substrate_atoms": 64, "positions_from_the_learned_potential_A": [[-2.19, 6.48, 6.96], [0.0, 2.68, 6.96], [2.2, 6.48, 6.96], [0.0, 0.01, 7.73], [2.29, 3.89, 7.56], [6.73, 3.89, 7.56], [4.51, 0.04, 7.56], [6.69, 1.35, 8.33], [4.51, 5.13, 8.33], [2.33, 1.35, 8.33], [0.0, 5.21, 8.45], [-2.43, 6.61, 9.56], [2.43, 6.61, 9.56], [0.0, 2.4, 9.56], [4.51, 2.6, 9.54], [-0.0, 7.7, 10.19], [2.16, 3.96, 10.19], [-2.15, 3.96, 10.19], [0.0, 0.0, 10.35], [6.75, 1.31, 11.22], [2.27, 1.31, 11.22], [4.51, 5.19, 11.22], [0.0, 5.2, 11.23], [4.51, 2.6, 12.15], [0.0, 2.73, 12.24], [-2.14, 6.44, 12.24], [2.14, 6.44, 12.24], [0.0, 0.0, 12.84], [2.44, 3.79, 12.99], [6.57, 3.79, 12.99], [4.51, 0.22, 12.99], [-0.0, 5.2, 13.99], [6.87, 1.23, 14.08], [4.51, 5.34, 14.08], [2.14, 1.23, 14.08], [4.51, 2.6, 14.91], [-2.25, 6.5, 14.91], [2.25, 6.5, 14.91], [-0.0, 2.6, 14.91], [2.18, 3.96, 15.77], [0.01, 7.68, 15.78], [-2.12, 3.97, 15.82], [8.98, 0.0, 15.53], [6.59, 1.42, 16.94], [2.36, 1.36, 16.87], [4.51, 5.04, 16.98], [0.1, 5.2, 17.05], [-0.04, 2.57, 17.59], [-2.21, 6.43, 17.53], [2.36, 6.6, 17.53], [4.45, 2.59, 17.62], [2.22, 3.91, 18.73], [6.57, 3.81, 18.82], [4.46, 0.07, 18.72], [0.19, 0.0, 18.07], [-0.2, 5.21, 19.6], [4.32, 5.1, 20.13], [6.53, 1.33, 20.17], [2.04, 1.25, 19.71], [4.24, 2.5, 20.25], [-2.36, 6.41, 20.2], [1.94, 6.43, 20.13], [-0.08, 2.77, 20.33], [4.27, 7.75, 20.47], [1.99, 1.27, 33.2], [-0.28, 5.19, 33.36], [-0.28, 7.76, 33.36], [-2.51, 6.47, 33.36], [-1.02, 6.47, 31.31], [1.23, 2.58, 31.17], [-3.28, 7.77, 31.16], [3.49, 1.27, 31.17], [4.99, 1.27, 28.92], [-1.77, 7.78, 28.98], [2.74, 2.57, 28.98], [0.48, 6.47, 28.98], [1.99, 1.27, 26.87], [-0.27, 5.17, 26.8], [-0.28, 7.78, 26.79], [-2.52, 6.47, 26.8], [-1.03, 6.49, 24.46], [1.25, 2.57, 24.64], [-3.25, 7.76, 24.62], [3.49, 1.27, 24.58], [5.02, 1.25, 22.42], [-1.76, 7.79, 22.38], [-1.75, 5.17, 22.44], [0.47, 6.47, 22.41], [6.49, 3.87, 33.2], [4.23, 7.79, 33.36], [-0.28, 2.56, 33.36], [6.51, 1.27, 33.36], [7.99, 1.27, 31.31], [5.74, 5.18, 31.17], [5.74, 2.56, 31.16], [-1.01, 3.87, 31.17], [0.49, 3.87, 28.92], [7.24, 2.57, 28.98], [-1.77, 5.17, 28.98], [0.48, 1.27, 28.98], [6.49, 3.87, 26.87], [4.24, 7.77, 26.78], [-0.27, 2.57, 26.8], [6.49, 1.27, 26.79], [7.99, 1.28, 24.52], [5.75, 5.15, 24.62], [5.74, 2.56, 24.58], [-1.01, 3.87, 24.62], [0.51, 3.86, 22.57], [7.26, 2.58, 22.43], [2.71, 7.8, 22.5], [0.49, 1.3, 22.51], [1.99, 6.47, 33.2], [4.23, 2.59, 33.36], [4.23, 5.16, 33.36], [2.0, 3.87, 33.36], [3.49, 3.87, 31.31], [1.23, 7.78, 31.17], [1.23, 5.17, 31.16], [3.49, 6.47, 31.17], [4.99, 6.47, 28.92], [2.74, 5.17, 28.98], [2.74, 7.77, 28.98], [4.99, 3.87, 28.98], [1.99, 6.48, 26.86], [4.24, 2.57, 26.78], [4.24, 5.17, 26.79], [1.99, 3.88, 26.8], [3.49, 3.87, 24.46], [1.22, 7.76, 24.63], [1.25, 5.18, 24.62], [3.49, 6.46, 24.61], [5.03, 6.42, 22.49], [2.75, 5.17, 22.39], [2.71, 2.59, 22.39], [4.98, 3.86, 22.41]], "relaxed_positions_A": [[-2.19, 6.48, 6.96], [0.0, 2.68, 6.96], [2.2, 6.48, 6.96], [0.0, 0.01, 7.73], [2.29, 3.89, 7.56], [6.73, 3.89, 7.56], [4.51, 0.04, 7.56], [6.69, 1.35, 8.33], [4.51, 5.13, 8.33], [2.33, 1.35, 8.33], [0.0, 5.21, 8.45], [-2.43, 6.61, 9.56], [2.43, 6.61, 9.56], [0.0, 2.4, 9.56], [4.51, 2.6, 9.54], [-0.0, 7.7, 10.19], [2.16, 3.96, 10.19], [-2.15, 3.96, 10.19], [0.0, 0.0, 10.35], [6.75, 1.31, 11.22], [2.27, 1.31, 11.22], [4.51, 5.19, 11.22], [0.0, 5.2, 11.23], [4.51, 2.6, 12.15], [0.0, 2.73, 12.24], [-2.14, 6.44, 12.24], [2.14, 6.44, 12.24], [0.0, 0.0, 12.84], [2.44, 3.79, 12.99], [6.57, 3.79, 12.99], [4.51, 0.22, 12.99], [0.0, 5.2, 13.99], [6.87, 1.23, 14.08], [4.51, 5.34, 14.08], [2.14, 1.23, 14.08], [4.51, 2.6, 14.91], [-2.25, 6.5, 14.91], [2.25, 6.5, 14.91], [0.0, 2.6, 14.91], [2.16, 3.97, 15.77], [0.01, 7.66, 15.76], [-2.08, 4.0, 15.83], [8.97, -0.01, 15.54], [6.54, 1.44, 16.94], [2.38, 1.36, 16.88], [4.53, 5.03, 16.95], [0.16, 5.25, 17.21], [-0.08, 2.62, 17.55], [-2.2, 6.41, 17.51], [2.44, 6.65, 17.53], [4.43, 2.62, 17.64], [2.2, 3.88, 18.73], [6.56, 3.81, 18.8], [4.46, 0.07, 18.69], [0.26, 0.08, 18.07], [-0.26, 5.2, 19.83], [4.28, 5.09, 20.08], [6.5, 1.32, 20.13], [2.05, 1.25, 19.78], [4.23, 2.5, 20.25], [-2.43, 6.42, 20.19], [1.91, 6.42, 20.11], [-0.14, 2.72, 20.26], [4.23, 7.73, 20.43], [2.0, 1.27, 33.21], [-0.27, 5.19, 33.38], [-0.27, 7.76, 33.38], [-2.5, 6.48, 33.38], [-1.01, 6.48, 31.33], [1.24, 2.58, 31.18], [-3.27, 7.77, 31.18], [3.5, 1.27, 31.18], [5.0, 1.28, 28.94], [-1.76, 7.78, 29.0], [2.74, 2.57, 29.0], [0.49, 6.48, 29.0], [2.0, 1.27, 26.86], [-0.26, 5.18, 26.8], [-0.27, 7.79, 26.81], [-2.51, 6.48, 26.81], [-1.02, 6.48, 24.46], [1.25, 2.58, 24.64], [-3.26, 7.77, 24.61], [3.49, 1.27, 24.61], [5.02, 1.26, 22.44], [-1.75, 7.78, 22.39], [-1.76, 5.18, 22.45], [0.49, 6.48, 22.42], [6.5, 3.88, 33.21], [4.23, 7.79, 33.38], [-0.27, 2.56, 33.38], [6.51, 1.27, 33.38], [8.0, 1.27, 31.33], [5.74, 5.18, 31.18], [5.74, 2.57, 31.18], [-1.01, 3.88, 31.18], [0.49, 3.88, 28.94], [7.25, 2.58, 29.0], [-1.76, 5.18, 29.0], [0.49, 1.28, 29.0], [6.5, 3.87, 26.86], [4.25, 7.78, 26.79], [-0.26, 2.58, 26.81], [6.5, 1.28, 26.8], [8.0, 1.29, 24.5], [5.75, 5.16, 24.63], [5.74, 2.56, 24.59], [-1.01, 3.87, 24.61], [0.53, 3.85, 22.54], [7.25, 2.58, 22.41], [2.72, 7.8, 22.5], [0.49, 1.29, 22.49], [2.0, 6.48, 33.21], [4.23, 2.59, 33.38], [4.23, 5.16, 33.38], [2.01, 3.88, 33.38], [3.49, 3.88, 31.33], [1.24, 7.78, 31.18], [1.24, 5.17, 31.18], [3.5, 6.48, 31.18], [5.0, 6.48, 28.94], [2.74, 5.18, 29.0], [2.74, 7.78, 29.0], [5.0, 3.88, 29.0], [1.99, 6.48, 26.86], [4.25, 2.58, 26.79], [4.25, 5.18, 26.8], [2.0, 3.88, 26.81], [3.5, 3.87, 24.46], [1.22, 7.76, 24.63], [1.24, 5.17, 24.62], [3.49, 6.47, 24.61], [5.02, 6.43, 22.5], [2.76, 5.18, 22.4], [2.72, 2.59, 22.42], [4.99, 3.87, 22.41]], "largest_force_eV_per_A": 0.037}, "run_times": ["structure search with the learned potential PET-MAD and D3 (136 atoms): 359 s on 16 vCPUs (AMD EPYC).", "r²SCAN+rVV10 relaxation of a slab in our DFT code, 7 runs (64 to 136 atoms): 59 to 345 s each on 16 vCPUs (AMD EPYC, Intel Xeon).", "r²SCAN+rVV10 single point of a slab in our DFT code, 7 runs (64 to 136 atoms): 42 to 555 s each on 16 vCPUs (AMD EPYC, Intel Xeon)."]}